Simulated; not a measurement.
{"material": "amorphous Si₄₈B₃₀Al₁₄Sr₈ oxide", "family": "silicate glasses and oxynitrides", "design": {"base": "Si", "second": "Sr", "second_percent": 8, "third": "B", "third_percent": 30, "fourth": "Al", "fourth_percent": 14, "nitrogen": 0}, "nominal_atomic_percent": {"Al": 5.19, "B": 11.11, "O": 62.96, "Si": 17.78, "Sr": 2.96}, "method": "The learned potential PET-MAD-S 1.6 cooled 6 melts of about 99 atoms (starting temperature 4200 to 4500 K) at 120 K/ps, with its pressure corrected to DFT's, to 45% of their starting temperature, and then to 300 K in a few ps. r²SCAN+rVV10 then relaxed each glass's atoms and volume at 0 K. Springs kept the hot anions from pairing. So fast a quench leaves more disorder than a real glass has, and the composition may really crystallise or unmix. VASP then calculated the cells in r²SCAN+rVV10 at one k-point, without spin. A cell counts as relaxed if no force is over 0.15 eV/Å. A learned potential proposes how the ions follow a strain or a field, and directions in which it slides are pinned. That can leave one cell's modulus a fifth too high. The moduli are Voigt's averages, an upper bound. Neighbours are counted within 1.32 times the cation's usual distance to its three nearest anions, and their means are over the cations. The mean bond length averages each kind of bond's median. The formation energy is from the elements' crystals and molecules, whose runs had their own cutoff and k-meshes, with no correction. The electrons' responses are plain r²SCAN's. The spectrum is of independent electrons on a finer mesh, with the empty bands raised by HSE06's shift. Tauc's line is fitted where α is 30,000 to 200,000 per cm, and no gap is given where it ends well below the cells' lowest transitions. The index is at 633 nm, from ε∞ in a finite field, with that spectrum's dispersion.", "check_against_measurements": {"summary": "Against measurements on dense films and bulk glasses of oxides and oxynitrides, this method's mean error, and its root-mean-square error in a change, were: density 1% low and 5% (45 cases); Young's modulus 18% low and 21% (29 cases); index 1% high and 3% (34 cases); dielectric constant κ 3% low and 37% (76 cases); Tauc gap 13% low and 23% (31 cases, and 1 with no value). Over amorphous materials of all sorts, they were 1% high and 2% for 50 bond lengths, and 1% high and 13% for 53 coordination numbers. No formation energy or thermal conductivity was compared.", "properties": {"density": {"bar": "met", "least_change_taken_as_resolved": "12%"}, "Young's modulus": {"bar": "missed, with an error in a change of 21% (23% among films), against a bar of 11% and 64% for predicting no change", "least_change_taken_as_resolved": "26%"}, "refractive index": {"bar": "missed, with an error in a change of 4.1% among films, against a bar of 3.5% and 19% for predicting no change", "least_change_taken_as_resolved": "7%"}, "dielectric constant κ": {"bar": "missed, with an error in a change of 37% (45% among films), against a bar of 15% and 90% for predicting no change", "least_change_taken_as_resolved": "57%"}, "Tauc gap": {"bar": "missed, with an error in a change of 23%, against a bar of 9% and 39% for predicting no change", "least_change_taken_as_resolved": "26%"}, "mean bond length": {"bar": "missed, with an error in a change of 2.7% among films, against a bar of 2% and 22% for predicting no change", "least_change_taken_as_resolved": "4%"}, "mean coordination number": {"bar": "missed, with an error in a change of 13% (15% among films), against a bar of 10% and 69% for predicting no change", "least_change_taken_as_resolved": "17%"}}}, "density_g_per_cm3": {"mean": 2.448, "standard_error": 0.031, "cells": 5}, "youngs_modulus_gpa": {"mean": 57.221, "standard_error": 3.871, "cells": 5}, "refractive_index": {"mean": 1.517, "standard_error": 0.007, "cells": 3}, "static_dielectric_constant": {"mean": 5.069, "standard_error": 0.149, "cells": 3}, "tauc_gap_ev": {"mean": 6.843, "standard_error": 0.094, "cells": 3}, "mean_coordination": {"mean": 3.934, "standard_error": 0.035, "cells": 5}, "mean_bond_length_angstrom": {"mean": 1.722, "standard_error": 0.005, "cells": 5}, "formation_energy_ev_per_atom": {"mean": -2.89, "standard_error": 0.007, "cells": 5}, "reuss_lower_bound_on_youngs_modulus_gpa": 51.604, "neighbours": {"Al": {"O": {"number": 4.16, "median_distance_angstrom": 1.75}}, "B": {"O": {"number": 3.036, "median_distance_angstrom": 1.377}}, "O": {"Al": {"number": 0.334, "median_distance_angstrom": 1.75}, "B": {"number": 0.537, "median_distance_angstrom": 1.377}, "Si": {"number": 1.132, "median_distance_angstrom": 1.624}, "Sr": {"number": 0.312, "median_distance_angstrom": 2.644}}, "Si": {"O": {"number": 4.0, "median_distance_angstrom": 1.624}}, "Sr": {"O": {"number": 6.467, "median_distance_angstrom": 2.644}}}, "spectrum": {"note": "Near and below the gap it includes the defect states that so fast a quench leaves.", "photon_energy_ev": [5.8, 6.3, 6.8, 7.3, 7.8, 8.3, 8.8, 9.3, 9.8], "epsilon_2": [0.002, 0.015, 0.043, 0.084, 0.175, 0.322, 0.585, 0.978, 1.345]}, "notes_on_the_results": {"remarks": ["Cell 4 gave no relaxation. The relaxation stalled.", "HSE06's highest filled and lowest empty levels at Γ, which may be a defect's, lie 5.09, 5.93, 5.58 eV apart in the cells. It puts the six levels on each side of the gap 1.09 eV further apart, on average, than r²SCAN does.", "Tauc's line is fitted to the cells' mean r²SCAN spectrum of independent electrons, raised by that much, where α is 30,000 to 200,000 cm⁻¹. α first reaches 10,000 cm⁻¹ at 7.00 eV and 100,000 cm⁻¹ at 8.50 eV.", "The cells' own indices are 1.504, 1.519, 1.527, and those cells' mean density is 2.456 g/cm³."]}, "run_times": ["melt and quench on the learned potential PET-MAD-S 1.6 (with VASP's single points, to correct its pressure), 6 runs (97 to 100 atoms): 6,651 to 8,139 s each on 4 vCPUs (AMD EPYC).", "r²SCAN+rVV10 relaxation in VASP, 6 runs (97 to 100 atoms): 227 to 625 s each on 16 vCPUs (AMD EPYC, Intel Xeon).", "r²SCAN response to a field in VASP, 3 runs (97 to 100 atoms): 1,291 to 2,126 s each on 16 vCPUs (AMD EPYC).", "r²SCAN+rVV10 force constants in VASP, 3 runs (97 to 100 atoms): 475 to 581 s each on 16 vCPUs (AMD EPYC, Intel Xeon).", "r²SCAN+rVV10 elastic constants in VASP, 5 runs (97 to 100 atoms): 727 to 1,268 s each on 16 vCPUs (AMD EPYC, Intel Xeon).", "HSE06 levels in VASP, 3 runs (97 to 100 atoms): 131 to 215 s each on 16 vCPUs (AMD EPYC, Intel Xeon).", "r²SCAN optical spectrum in VASP, 3 runs (97 to 100 atoms): 390 to 940 s each on 16 vCPUs (AMD EPYC).", "r²SCAN response to a field in VASP (again, by damped steps, as the Born charges had missed their sum rule) (100 atoms): 1,884 s on 16 vCPUs (AMD EPYC)."]}